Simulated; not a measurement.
{"material": "amorphous SiO₂/largely crystalline HfO₂ with an oxide layer of 75% Sn and 25% Nb", "family": "dipole layers between amorphous silica and largely crystalline hafnia", "design": {"dopant": "Sn", "codopant": "Nb", "share": 25}, "added_cations_1e14_per_cm2": {"Nb": 1.81, "Sn": 5.44}, "method": "Learned potentials made this structure. NEP89 quenched the two films, and PET-MAD relaxed them, and then, with every mass set to 25 u, melted the middle of the stack at 5000 K, held it at 3200 K for 4.5 ps, cooled it to 1400 K in 9 ps and then to 100 K, and relaxed it. r²SCAN at 500 eV (PAW, Γ point, dipole correction) then relaxed it for up to 12 steps, towards 0.12 eV/Å. Atoms tagged 0 stayed where the potentials put them, and those tagged 2 moved as one body. The undoped stacks' and crystalline oxides' values were calculated beforehand in the DFT code, with the same PAW files. A threshold shift is the vacuum step of a blank, which is the same stack with a layer of HfO₂, less this stack's.", "check_against_measurements": "This method missed its check: for six elements, differences between mean shifts were 0.32 V off, where 0.25 was allowed and predicting no change gives 0.44. That supports a large change's direction, and not its size. The other quantities are unchecked. No measured shift was compared for Nb. No measured shift was compared for Sn.", "limits": "There is no silicon channel, gate metal or fixed charge, and the layer was put at the interface by hand. The potentials have no explicit long-range electrostatics. PET-MAD's energies favour large dipoles more than r²SCAN's do, so it probably exaggerates differences between layers. The slab's free faces can set its gap. The melt's height is fixed by an assumed volume for each oxide, which the added thickness mostly repeats.", "note": "This is one small glass. Its step scatters from glass to glass by 0.6 to 1.2 V, depending on the layer, so only the mean of many is a prediction. A state's shares are as the DFT code divides it among the atoms, and another division would give other shares.", "zero_of_the_shifts": "The blank only adds HfO₂ to HfO₂, which should shift nothing, yet its vacuum step lies 0.26 ± 0.05 V from that of the stack with no layer, for an unknown cause. So the zero of these shifts is unsure by about that much, and those from the blank were mostly more negative than the measured ones. This layer's mean shift is negative from the blank and positive from the stack with no layer, so the calculation doesn't show which way it moves a threshold.", "threshold_shift_of_all_cells_V": {"mean": -0.129, "standard_error": 0.076, "cells": 112, "mean_from_the_stack_with_no_layer": 0.129}, "r2SCAN": {"vacuum_step_hafnia_less_silica_eV": -1.622, "slab_gap_eV": 3.182, "highest_filled_state_shares": {"O": 0.96, "Si": 0.02, "Hf": 0.0, "Sn": 0.01, "Nb": 0.0}, "lowest_empty_state_shares": {"O": 0.56, "Si": 0.01, "Hf": 0.07, "Sn": 0.33, "Nb": 0.02}, "threshold_shift_V": 0.356, "largest_force_left_eV_per_angstrom": 0.053, "dopants": {"Nb": {"effective_coordination_number": 4.7, "oxygen_bond_angstrom": 1.92, "share_of_its_oxygens_on_Si": 0.22, "share_of_its_oxygens_on_Hf": 0.44}, "Sn": {"effective_coordination_number": 5.22, "oxygen_bond_angstrom": 2.049, "share_of_its_oxygens_on_Si": 0.26, "share_of_its_oxygens_on_Hf": 0.57}}, "Si_O_Si_bridges": 41, "oxygens_on_one_Si": 14, "O_O_bonds": 0}, "structure_from_the_learned_potentials": {"cell_angstrom": [10.5, 10.5, 29.0], "elements": "O O Si O O O O O O Si Si O Si Si Si O O O Si O O O Si O O O Si Si O O Si O O O Si O Si O O Si O O O O O Si O Si O Si Si O O Si Si Si O O O O O Si O O O O Si Si O O O O Hf O O Hf Hf O O Hf O O O Hf O O O O O O O O O Hf O O O Hf Hf O O Hf O Hf O O Hf O Hf O Hf O O O Hf O Hf Hf O O O O O Hf Hf O Hf Hf Hf Hf O O O O O O Hf O O O O Hf O O Sn O O O Sn O O O O O O O O Sn O Sn O Nb O Sn O O Nb O Sn", "tags": "0111101110000010111110111110000101101110001000100110001101101110110101012112212111112221121122221122211112222121211112222211211211111122112222221111111111111111111111111", "positions_angstrom": [[4.499, 5.243, 7.866], [1.835, 2.717, 9.719], [5.406, 2.12, 13.631], [8.866, 9.376, 16.456], [2.887, 8.348, 11.769], [5.368, 9.921, 7.696], [7.916, 1.982, 10.948], [4.734, 4.565, 10.568], [4.214, 1.614, 14.592], [0.792, 3.009, 8.517], [7.914, 2.068, 6.242], [8.447, 5.785, 8.376], [2.76, 0.124, 5.502], [0.438, 2.083, 5.732], [8.08, 6.41, 9.834], [2.792, 8.955, 5.089], [9.802, 5.712, 18.216], [8.597, 7.952, 10.121], [10.305, 5.696, 16.65], [8.836, 5.535, 10.99], [6.946, 4.672, 15.665], [0.823, 3.657, 5.347], [3.95, 8.363, 10.549], [5.981, 0.92, 9.71], [9.236, 0.035, 9.696], [7.524, 9.964, 11.5], [1.257, 2.671, 11.247], [3.788, 9.513, 7.89], [1.086, 4.467, 7.798], [6.609, 2.054, 5.237], [2.963, 7.455, 5.92], [3.922, 6.926, 9.801], [4.731, 3.863, 5.612], [5.703, 1.179, 12.333], [4.932, 5.724, 9.43], [4.02, 1.155, 5.084], [1.889, 5.776, 13.406], [0.254, 8.107, 18.256], [5.414, 8.695, 11.119], [8.201, 5.135, 6.919], [9.337, 1.757, 5.489], [6.716, 5.608, 6.35], [10.485, 1.573, 11.304], [8.079, 3.522, 6.947], [2.84, 0.066, 7.121], [6.01, 0.874, 8.112], [6.455, 6.287, 9.719], [5.057, 2.26, 5.77], [9.622, 5.495, 6.149], [9.287, 1.594, 10.176], [6.73, 0.854, 11.143], [3.342, 8.028, 7.397], [1.396, 0.926, 5.042], [5.08, 5.308, 6.337], [3.069, 8.494, 13.386], [9.842, 5.0, 12.152], [7.493, 1.018, 7.433], [2.113, 1.898, 12.346], [2.961, 5.108, 12.389], [1.676, 6.366, 5.936], [5.109, 3.605, 13.056], [8.934, 9.378, 10.864], [9.785, 2.764, 9.175], [4.261, 6.503, 5.539], [3.486, 9.502, 9.483], [0.476, 4.046, 11.469], [0.707, 5.04, 6.286], [4.581, 4.894, 12.184], [0.707, 1.94, 7.314], [0.384, 6.071, 12.838], [5.08, 1.998, 7.383], [4.585, 8.725, 13.882], [8.989, 4.748, 22.419], [1.868, 10.296, 20.245], [5.494, 10.242, 16.548], [3.737, 2.161, 23.524], [7.237, 2.162, 23.526], [5.439, 7.533, 20.012], [5.486, 6.11, 23.9], [0.84, 0.378, 12.957], [9.826, 6.805, 15.625], [5.466, 2.281, 20.257], [6.731, 5.313, 18.154], [8.987, 9.096, 18.624], [0.233, 8.885, 22.143], [8.99, 3.306, 23.948], [3.737, 8.884, 22.14], [7.349, 7.911, 18.322], [2.011, 0.022, 16.642], [3.741, 6.162, 21.941], [8.9, 10.269, 20.298], [9.071, 7.556, 20.108], [7.231, 8.883, 22.142], [8.982, 9.997, 22.426], [7.235, 6.164, 21.941], [8.982, 0.862, 23.899], [0.099, 0.187, 18.264], [0.405, 6.578, 19.785], [5.485, 10.0, 22.429], [7.242, 3.634, 22.133], [1.986, 3.304, 23.942], [0.44, 1.452, 19.904], [0.17, 2.715, 18.164], [5.437, 3.622, 18.778], [2.29, 7.618, 19.491], [0.237, 6.165, 21.94], [5.49, 4.75, 22.418], [5.486, 0.865, 23.905], [0.234, 7.407, 23.529], [8.748, 1.798, 16.274], [3.736, 7.408, 23.529], [9.066, 2.328, 20.078], [8.981, 8.552, 23.954], [5.369, 6.206, 12.639], [8.978, 3.749, 18.579], [1.935, 5.262, 20.282], [7.273, 6.496, 19.859], [0.235, 2.161, 23.523], [1.985, 6.108, 23.896], [3.739, 3.632, 22.131], [1.985, 0.862, 23.896], [0.233, 0.913, 21.94], [1.822, 4.692, 14.645], [7.307, 1.204, 19.88], [7.232, 7.408, 23.53], [1.421, 5.678, 16.987], [8.263, 3.481, 14.963], [1.985, 9.996, 22.424], [5.623, 9.022, 18.501], [3.763, 6.237, 19.712], [2.225, 2.286, 19.904], [5.448, 4.974, 20.311], [2.291, 2.627, 16.391], [7.396, 9.688, 14.307], [3.743, 0.913, 21.942], [1.985, 8.551, 23.952], [3.786, 1.087, 19.849], [4.396, 1.998, 17.972], [7.233, 0.914, 21.943], [0.237, 3.634, 22.129], [5.482, 8.555, 23.958], [1.989, 4.748, 22.418], [8.986, 6.11, 23.898], [5.488, 3.308, 23.944], [1.821, 9.326, 18.416], [4.336, 5.142, 15.649], [9.668, 4.227, 16.286], [6.65, 7.358, 15.612], [6.138, 8.066, 12.853], [8.762, 4.923, 20.252], [10.092, 9.515, 11.997], [3.81, 4.771, 18.171], [4.718, 7.273, 17.621], [3.733, 9.964, 18.456], [7.339, 10.487, 18.233], [5.613, 10.243, 20.214], [2.163, 9.752, 13.804], [3.826, 0.891, 16.376], [2.444, 7.147, 14.048], [7.383, 0.308, 15.967], [7.98, 7.393, 13.133], [5.806, 6.061, 16.529], [9.012, 4.2, 13.295], [8.449, 8.062, 14.944], [6.785, 2.042, 14.576], [7.225, 2.755, 18.389], [2.702, 4.456, 16.303], [0.168, 1.21, 14.579], [0.368, 1.435, 16.541]]}, "structure_after_r2SCAN": {"cell_angstrom": [10.5, 10.5, 29.0], "elements": "O O Si O O O O O O Si Si O Si Si Si O O O Si O O O Si O O O Si Si O O Si O O O Si O Si O O Si O O O O O Si O Si O Si Si O O Si Si Si O O O O O Si O O O O Si Si O O O O Hf O O Hf Hf O O Hf O O O Hf O O O O O O O O O Hf O O O Hf Hf O O Hf O Hf O O Hf O Hf O Hf O O O Hf O Hf Hf O O O O O Hf Hf O Hf Hf Hf Hf O O O O O O Hf O O O O Hf O O Sn O O O Sn O O O O O O O O Sn O Sn O Nb O Sn O O Nb O Sn", "tags": "0111101110000010111110111110000101101110001000100110001101101110110101012112212111112221121122221122211112222121211112222211211211111122112222221111111111111111111111111", "positions_angstrom": [[4.499, 5.243, 7.866], [1.808, 2.765, 9.75], [5.127, 2.111, 13.528], [8.56, 9.49, 16.304], [2.708, 8.362, 11.723], [5.368, 9.921, 7.696], [7.894, 1.974, 10.929], [4.654, 4.585, 10.536], [3.903, 1.577, 14.42], [0.792, 3.009, 8.517], [7.914, 2.068, 6.242], [8.447, 5.785, 8.376], [2.76, 0.124, 5.502], [0.438, 2.083, 5.732], [7.988, 6.414, 9.792], [2.792, 8.955, 5.089], [9.497, 5.827, 18.054], [8.504, 7.943, 10.08], [9.993, 5.791, 16.49], [8.674, 5.496, 10.94], [6.57, 4.723, 15.532], [0.823, 3.657, 5.347], [3.815, 8.366, 10.536], [5.919, 0.973, 9.694], [9.128, 0.004, 9.639], [7.401, 9.971, 11.435], [1.168, 2.64, 11.247], [3.788, 9.513, 7.89], [1.086, 4.467, 7.798], [6.609, 2.054, 5.237], [2.963, 7.455, 5.92], [3.823, 6.926, 9.797], [4.731, 3.863, 5.612], [5.592, 1.208, 12.265], [4.858, 5.747, 9.41], [4.02, 1.155, 5.084], [1.677, 5.756, 13.276], [-0.104, 8.233, 18.094], [5.262, 8.704, 11.138], [8.201, 5.135, 6.919], [9.337, 1.757, 5.489], [6.716, 5.608, 6.35], [10.464, 1.473, 11.187], [8.079, 3.522, 6.947], [2.84, 0.066, 7.121], [6.01, 0.874, 8.112], [6.371, 6.322, 9.664], [5.057, 2.26, 5.77], [9.622, 5.495, 6.149], [9.234, 1.561, 10.103], [6.666, 0.885, 11.117], [3.342, 8.028, 7.397], [1.396, 0.926, 5.042], [5.08, 5.308, 6.337], [2.842, 8.466, 13.35], [9.655, 4.964, 12.098], [7.493, 1.018, 7.433], [1.99, 1.874, 12.37], [2.772, 5.123, 12.262], [1.676, 6.366, 5.936], [4.874, 3.605, 12.991], [8.801, 9.367, 10.818], [9.763, 2.744, 9.137], [4.261, 6.503, 5.539], [3.422, 9.518, 9.465], [0.282, 3.944, 11.515], [0.707, 5.04, 6.286], [4.4, 4.91, 12.128], [0.707, 1.94, 7.314], [0.184, 6.079, 12.709], [5.08, 1.998, 7.383], [4.341, 8.687, 13.88], [8.597, 4.899, 22.215], [1.486, 10.429, 20.048], [5.13, 10.29, 16.382], [3.346, 2.312, 23.321], [6.846, 2.313, 23.323], [5.045, 7.665, 19.816], [5.094, 6.261, 23.696], [0.668, 0.355, 12.903], [9.588, 6.934, 15.478], [5.092, 2.428, 20.054], [6.375, 5.45, 17.963], [8.627, 9.217, 18.453], [-0.158, 9.035, 21.939], [8.598, 3.456, 23.745], [3.345, 9.034, 21.936], [6.977, 8.054, 18.148], [1.649, 0.064, 16.475], [3.349, 6.313, 21.737], [8.508, 10.408, 20.104], [8.696, 7.684, 19.918], [6.84, 9.033, 21.938], [8.59, 10.147, 22.222], [6.843, 6.314, 21.737], [8.591, 1.013, 23.695], [-0.268, 0.313, 18.092], [0.048, 6.728, 19.611], [5.093, 10.151, 22.225], [6.85, 3.784, 21.929], [1.594, 3.454, 23.739], [0.07, 1.593, 19.709], [-0.18, 2.847, 17.982], [5.087, 3.744, 18.562], [1.939, 7.751, 19.301], [-0.154, 6.315, 21.736], [5.098, 4.901, 22.214], [5.094, 1.016, 23.702], [-0.158, 7.558, 23.325], [8.449, 1.878, 16.1], [3.344, 7.559, 23.325], [8.697, 2.467, 19.885], [8.589, 8.702, 23.75], [5.181, 6.193, 12.663], [8.617, 3.882, 18.39], [1.557, 5.4, 20.083], [6.89, 6.628, 19.663], [-0.156, 2.311, 23.319], [1.593, 6.259, 23.692], [3.348, 3.783, 21.927], [1.594, 1.012, 23.692], [-0.159, 1.064, 21.736], [1.544, 4.64, 14.475], [6.938, 1.348, 19.678], [6.84, 7.558, 23.326], [1.104, 5.725, 16.784], [7.912, 3.549, 14.847], [1.593, 10.146, 22.22], [5.244, 9.136, 18.31], [3.397, 6.356, 19.506], [1.863, 2.415, 19.695], [5.071, 5.106, 20.1], [1.936, 2.635, 16.221], [7.073, 9.752, 14.173], [3.351, 1.064, 21.738], [1.593, 8.702, 23.748], [3.424, 1.23, 19.648], [4.069, 2.105, 17.749], [6.841, 1.064, 21.739], [-0.154, 3.784, 21.925], [5.091, 8.705, 23.754], [1.597, 4.898, 22.214], [8.594, 6.261, 23.694], [5.096, 3.458, 23.74], [1.459, 9.445, 18.236], [3.996, 5.189, 15.486], [9.276, 4.357, 16.152], [6.409, 7.424, 15.413], [5.916, 8.065, 12.873], [8.35, 5.055, 20.052], [9.924, 9.484, 11.989], [3.432, 4.861, 17.989], [4.363, 7.362, 17.417], [3.364, 10.098, 18.276], [6.985, 10.631, 18.02], [5.25, 10.385, 20.006], [1.926, 9.699, 13.812], [3.46, 0.931, 16.209], [2.218, 7.103, 13.972], [7.035, 0.387, 15.827], [7.791, 7.454, 13.015], [5.471, 6.167, 16.314], [8.769, 4.22, 13.233], [8.24, 8.194, 14.785], [6.444, 2.07, 14.558], [6.874, 2.88, 18.18], [2.385, 4.481, 16.161], [-0.131, 1.197, 14.447], [0.034, 1.524, 16.385]]}, "run_times": ["melt and quench of 2 cells with the learned potential PET-MAD, 64 runs (169 atoms): 3,264 to 5,570 s each on 4 vCPUs (AMD EPYC, Intel Xeon).", "r²SCAN relaxation, 126 runs (169 atoms): 157 to 1,310 s each on 16 vCPUs (AMD EPYC, Intel Xeon).", "HSE06 single point, 3 runs (169 atoms): 434 to 859 s each on 16 vCPUs (AMD EPYC, Intel Xeon)."]}